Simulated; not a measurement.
{"formula": "K3Np2PuSe6", "space_group": "C2/m", "property": "relaxed structure and formation energy", "method": {"name": "r²SCAN+rVV10", "program": "dft", "known_error": "On compounds of Pa to Cm in our tests, with or without rVV10, it missed over 50 measured formation enthalpies by 0.07 to 0.08 eV per atom and 147 volumes by 2.2% on average."}, "notes": ["A learned potential took the relaxation's first steps, and DFT finished it. No distortion of lower symmetry was looked for, except any that an order of spins or orbitals brings, so the crystal may be unstable against one.", "The values with spin–orbit coupling rest on a further run, with no atom moved and the spins started along c. All the others leave it out. With Pa to Cm we haven't tested the coupling's effect on the formation energy against measurement, and it can differ much between functionals and between programs.", "The hull is built from a list of measured and predicted phases of these elements, in the same method. Most of those were relaxed by a learned potential and then loosely by DFT, which in a few left the potential's cell as it was.", "In our tests the cohesive energies of Th to Cm missed by up to 1 eV per atom.", "The density takes Pu's mass number as 244.", "A label such as K1 counts that element's sites, in the structure's order.", "The formation energy is relative to bcc K, α-Np, distorted δ-Pu (not its usual form, antiferromagnetic in r²SCAN+rVV10, unlike the real metal) and trigonal Se.", "Our list of phases has no other structure of this formula, so none was compared.", "A partly filled 5f shell has several states in r²SCAN, and a calculation can end in one that is up to 0.1 eV per atom above the lowest, with another gap and another ranking of the magnetic orders.", "The moments on neptunium and plutonium are the spins alone, without the orbital moment, which opposes the spin and is usually as large or larger. The real moments on neptunium and plutonium, and their order, may be quite different, or they may vanish. With five 5f electrons plutonium's real moment is about 1 μB at most, and with six it is zero, so a larger spin here doesn't mean a larger real moment.", "Neptunium and plutonium have no stable isotopes, so this crystal is radioactive.", "r²SCAN+rVV10 can choose the wrong magnetic order, or give one to a crystal that really has none."], "structure": {"cell": {"a": 7.442, "b": 12.918, "c": 7.936, "beta": 108.19}, "sites": [["K", "2a", 0, 0, 0], ["K", "4g", 0, 0.3337, 0], ["Np", "4h", 0, 0.167, 0.5], ["Pu", "2d", 0, 0.5, 0.5], ["Se", "4i", 0.239, 0, 0.712], ["Se", "8j", 0.2367, 0.3332, 0.7116]], "relaxed_in": "r²SCAN+rVV10", "before_relaxation": {"source": "a calculated one from the Alexandria database", "space_group": "C2/m", "cell": {"a": 7.394, "b": 12.807, "c": 8.04, "beta": 107.86}, "sites": [["K", "2a", 0, 0, 0], ["K", "4g", 0, 0.3344, 0], ["Np", "4h", 0, 0.1667, 0.5], ["Pu", "2d", 0, 0.5, 0.5], ["Se", "4i", 0.2316, 0, 0.7048], ["Se", "8j", 0.2367, 0.3317, 0.7051]]}}, "values": {"formation_energy_eV_per_atom": -1.822, "energy_above_hull_meV_per_atom": 0, "cohesive_energy_eV_per_atom": 4.53, "band_gap_eV": 0.6, "gap_is_direct": false, "least_direct_gap_eV": 0.64, "density_g_per_cm3": 6.0, "volume_Å3_per_atom": 30.2, "magnetic_order": "ferromagnetic", "kind_of_order_is_decided_in_this_method": true, "net_moment_μB_per_formula_unit": 13.0, "formation_energy_with_spin_orbit_eV_per_atom": -1.78, "band_gap_with_spin_orbit_eV": 0.5, "dimensions_of_bonding": 3, "is_polar": false, "nearest_neighbours_Å": {"Pu–Se": 2.94, "Np–Se": 2.95, "K–Se": 3.29}, "neighbours": {"K1": "6 Se at 3.30 Å [KSe₆ octahedron, angles 81 to 99°]", "K2": "6 Se (2 at 3.29, 2 at 3.30 and 2 at 3.31 Å) [KSe₆ octahedron, angles 81 to 99°]", "Np": "6 Se (4 at 2.95 and 2 at 2.96 Å) [NpSe₆ octahedron, angles 86 to 94°]", "Pu": "6 Se (2 at 2.94 and 4 at 2.95 Å) [PuSe₆ octahedron, angles 86 to 94°]", "Se1": "1 Pu at 2.94 Å, 2 Np at 2.96 Å and 3 K (2 at 3.29 and 1 at 3.30 Å)", "Se2": "2 Np at 2.95 Å, 1 Pu at 2.95 Å and 3 K (2 at 3.30 and 1 at 3.31 Å)"}, "lowest_mixture_of_other_formulas": [{"formula": "KNpSe2", "space_group": "R-3m", "share_of_atoms": 0.667, "formation_energy_eV_per_atom": -1.807, "structure_is_from": "Alexandria"}, {"formula": "KPuSe2", "space_group": "R-3m", "share_of_atoms": 0.333, "formation_energy_eV_per_atom": -1.837, "structure_is_from": "Alexandria"}], "energy_above_that_mixture_meV_per_atom": -5}, "notes_on_the_results": {"notes": ["Through its 6 Se, Np shares edges with 3 Np and 3 Pu. Through its 6 Se, Pu shares edges with 6 Np. That count leaves out K.", "The band gap is indirect, from the zone-boundary point k = (0.5, 0.5, −0.5) to the zone-boundary point k = (0, 1, 0.5). Both edges of the gap belong to the majority spin. The least direct gap within one spin lies at the zone-boundary point k = (0.5, 0.5, 0). r²SCAN puts the filled 5f levels of neptunium and plutonium too high and the empty ones too low, so the real gap may be much wider than r²SCAN's. Here k is in the reciprocal axes of the conventional cell.", "Spin–orbit coupling changes the gap by at most a third, and on average narrows the direct gaps by under a third of the least one, so the bands are taken not to be inverted by it."]}, "run_times": {"relaxation_and_ground_state": ["The learned potential PET-OMat, first guess at the structure, which DFT may not use (12 atoms): 11 s on 4 vCPUs (AMD EPYC).", "r²SCAN+rVV10 single point (12 atoms, 3×3×3 k-mesh, spin-polarised): 6.9 min on 4 vCPUs (Intel Xeon).", "r²SCAN+rVV10 single point, 20 runs (spin-polarised): from 96 s (24 atoms, 80 k-points, light settings) to 14 min (48 atoms, 40 k-points, light settings) on 16 vCPUs, summing to 87 min.", "r²SCAN+rVV10 single point, 7 runs (spin-polarised): from 9.5 min (12 atoms, 288 k-points) to 87 min (24 atoms, 144 k-points) on 32 vCPUs, summing to 4.5 h.", "r²SCAN+rVV10 relaxation, with its SCF unconverged, 2 runs (spin-polarised): 93 s (12 atoms, 63 k-points) and 20 min (48 atoms, 16 k-points) on 16 vCPUs.", "r²SCAN+rVV10 relaxation, 2 runs (spin-polarised): 8.2 min (12 atoms, 63 k-points, 6 steps) and 41 min (24 atoms, 144 k-points, 4 steps) on 16 vCPUs (AMD EPYC).", "r²SCAN+rVV10 relaxation (48 atoms, 16 k-points, spin-polarised, 5 steps): 65 min on 32 vCPUs (Intel Xeon).", "r²SCAN+rVV10 single point, with its SCF unconverged, 2 runs (24 atoms, spin-polarised): 15 min (80 k-points, light settings) and 22 min (144 k-points) on 16 vCPUs.", "r²SCAN+rVV10 single point, with its SCF unconverged (48 atoms, 72 k-points, spin-polarised): 29 min on 32 vCPUs (Intel Xeon).", "r²SCAN+rVV10 single point with band energies, 3 runs (12 atoms, 288 k-points, spin-polarised): from 11 min (bands at 89 k-points) to 15 min (bands at 17 k-points) on 32 vCPUs (Intel Xeon), summing to 38 min.", "r²SCAN+rVV10 single point with band energies (12 atoms, 36 k-points, bands at 16 k-points, spin-polarised): 1.9 min on 16 vCPUs (AMD EPYC).", "r²SCAN+rVV10+SOC single point with band energies, 2 runs (12 atoms, 36 k-points): 8.4 min (bands at 16 k-points) and 26 min (with a search for the band edges over many further k-points) on 16 vCPUs (Intel Xeon).", "Together these used 276 vCPU-hours."]}}